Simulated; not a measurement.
{"formula": "Ti3PtN", "space_group": "Imma", "property": "electric field gradients and quadrupole couplings", "method": {"name": "r²SCAN", "program": "dft", "known_error": "In our tests on 74 crystals, 83 quadrupole couplings of various elements lay typically 10% from the measured ones, and within 25% four times in five, though small ones can be far off."}, "notes": ["The gradients are for atoms at rest. Vzz is the tensor's principal value of largest size. A coupling is the size of eQVzz/h, for the isotope's tabulated quadrupole moment Q (Stone, IAEA, INDC(NDS)-0833, 2021). A site's number counts its element's sites in the structure's order.", "Spin–orbit coupling is left out, which can move the gradients at and beside Pt. In our tests it moved some heavy elements' by next to nothing, and Bi's in Bi₂Se₃ by over half."], "caution": "Some of these results are doubtful; see the notes after them.", "values": {"sites": {"Ti1": {"Vzz_1e21_V_per_m2": -6.1, "asymmetry": 0.14, "isotope": "49Ti", "quadrupole_coupling_size_MHz": 36.4, "highest_NQR_line_MHz": 7.79}, "Ti2": {"Vzz_1e21_V_per_m2": -6.62, "asymmetry": 0.1, "isotope": "49Ti", "quadrupole_coupling_size_MHz": 39.5, "highest_NQR_line_MHz": 8.46}, "Pt": {"Vzz_1e21_V_per_m2": null}, "N": {"Vzz_1e21_V_per_m2": -0.16, "asymmetry": 0.73, "Vzz_axis": "at 51° to its shortest bond (to Ti)", "isotope": "14N", "quadrupole_coupling_size_MHz": 0.081, "highest_NQR_line_MHz": 0.075}}}, "structure": {"cell": {"a": 5.777, "b": 8.132, "c": 5.802}, "sites": [["Ti", "4e", 0, 0.25, 0.0586], ["Ti", "8g", 0.25, 0.5319, 0.25], ["Pt", "4e", 0, 0.25, 0.5029], ["N", "4a", 0, 0, 0]], "relaxed_in": "r²SCAN", "starting_structure": "a calculated one from the Open Quantum Materials Database"}, "ground_state": {"method": "r²SCAN", "program": "dft", "energy_above_hull_meV_per_atom": 0, "magnetic_order": "none"}, "notes_on_the_results": {"notes": ["In 10²¹ V/m², Vzz comes out as −4.83 (asymmetry 0.49) at Pt. That isn't given as a value, since it's what is left of large parts that cancel, on which our codes have disagreed.", "By Löwdin's projections, N's p orbital along the axis of Vzz holds 1.44 electrons, and the two across it 1.43 each on average. These counts move charge from anions to cations, so they compare only between sites with like neighbours, and to about 0.03 electron. In our tests an imbalance of under 0.2 electron followed the gradient poorly.", "At Ti1 and Ti2, a coarser mesh of k-points may change the gradient by up to a quarter, or by 0.04 × 10²¹ V/m² where it is small."]}, "run_times": {"this_property": ["r²SCAN single point with electric field gradients, 2 runs (10 atoms): 12 s (11×11×11 k-mesh) and 29 s (14×14×14 k-mesh) on 16 vCPUs (Intel Xeon).", "r²SCAN single point (10 atoms, 9×9×9 k-mesh): 36 s on 4 vCPUs (Intel Xeon).", "Together these used 13 vCPU-minutes."]}}